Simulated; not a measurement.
{"formula": "BeCN2", "space_group": "I-4m2", "property": "point defect", "of": {"defect": "Si on N's site"}, "method": {"name": "HSE06 supercell at one k-point, with the atoms held where r²SCAN left them after a search in PBEsol, and corrected for its size", "program": "VASP 6.6.1, with our DFT code for the band gap and the permittivities, and pydefect 0.10.1 for the correction"}, "notes": ["Charges from +3 to −1 were calculated, in a supercell of 80 atoms whose images lie 9.5 Å apart. There, at one mean-value k-point, away from Γ, VASP relaxed twelve defect structures with PBEsol, and then, with r²SCAN, the best at each charge that the defect held. A relaxation stops, often at its first step in the second functional, once it is predicted to gain under 4 meV more in the first or 8 meV in the second, and that gain is counted. One that runs out of steps may have up to 50 meV left. The size correction (after Kumagai and Oba) uses a static permittivity of 4.4 to 10.4 by axis.", "Only the nearest neighbours are listed, so longer bonds may be left out.", "The remaining notes are on the crystal's structure and ground state.", "The gap in r²SCAN is typically 20 to 30% too narrow, by our tests."], "caution": "Some of these results are doubtful; see the notes after them.", "structure": {"cell": {"a": 2.97, "c": 8.571}, "sites": [["Be", "2a", 0, 0, 0], ["C", "2c", 0, 0.5, 0.25], ["N", "4f", 0, 0.5, 0.1076]], "relaxed_in": "r²SCAN", "starting_structure": "a calculated one from the Alexandria database"}, "values": {"host_band_gap_eV": 5.01, "stable_charges": null, "transition_levels": [{"charges": "+3/+2", "above_valence_band_eV": 0.55, "below_conduction_band_eV": 4.45}, {"charges": "+2/+1", "above_valence_band_eV": 0.87, "below_conduction_band_eV": 4.13}, {"charges": "+1/-1", "above_valence_band_eV": null, "below_conduction_band_eV": null}]}, "ground_state": {"method": "r²SCAN", "program": "our DFT code", "energy_above_hull_meV_per_atom": 57, "magnetic_order": "none"}, "notes_on_the_results": {"notes": ["VASP then ran HSE06 on four of the defect's structures and on the perfect cell, with the atoms held. Those are the states that were stable in r²SCAN or might become so, and the hybrid hasn't tested any other charge. The valence-band top is the perfect cell's highest level, moved by r²SCAN's step from its k-point to the true top, and the gap of 5.0 eV is HSE06's by our DFT code.", "As the Fermi level rises through the gap, the defect's charge seems to go from +3 to +2, then +1, then −1. (+3/+2) lies 0.55 eV above the valence-band top and 4.45 eV below the conduction-band bottom. (+2/+1) lies 0.87 eV above the valence-band top and 4.13 eV below the conduction-band bottom. (+1/−1) isn't settled: at a charge of 0, its electron might trap itself in so polar a crystal, and no distortion that would trap it was calculated. Whatever that state's energy, the charges +1 and −1 cross 2.92 eV above the valence-band top and 2.09 eV below the conduction-band bottom, so the donor level is at least that deep. The charge of −1 may not be stable at all, since the state at a charge of 0 may lie lower.", "Counting from the valence-band top, the study from r²SCAN's energies, in the same gap, has (+3/+2) at 0.50 eV; (+2/+1) at 0.90 eV; (+1/−1) unsettled at 2.87 eV.", "At a charge of −1, it has 1 C at 1.64 Å and 2 Be at 2.10 Å, where N had 1 C at 1.22 Å and 2 Be at 1.75 Å. At a charge of +1, it has 1 C at 1.77 Å, 1 N at 1.96 Å and 2 Be at 2.16 Å, where N had 1 C at 1.22 Å and 2 Be at 1.75 Å, and lies 0.6 Å off the site. At a charge of +2, with one unpaired electron and 55% of the atoms' spin on one Si and one N, it has 1 C at 1.81 Å, 1 N at 1.85 Å and 2 Be at 2.27 to 2.31 Å, where N had 1 C at 1.22 Å and 2 Be at 1.75 Å, and lies 0.7 Å off the site. At a charge of +3, it has 2 N at 1.82 to 1.84 Å, 1 C at 1.93 Å and 1 Be at 2.16 Å, where N had 1 C at 1.22 Å and 1 Be at 1.75 Å, and lies 1.0 Å off the site, and one Be atom has moved 0.9 Å away from the defect's site.", "At a charge of +1, HSE06 leaves a force of 1.3 eV/Å, net of any in the perfect cell, on an atom, so that state might gain up to some tenths of an eV by relaxing.", "HSE06 often makes so wide a gap too narrow, by a few tenths of an eV or, in the widest, by over 2 eV, so levels may lie further from one edge or both than is given, and one just inside the true gap may be missed.", "The remaining notes are on the crystal's structure and ground state.", "The crystal lies 57 meV per atom above another structure of this formula, one from our own calculations in space group Cmc2_1."], "on_the_method": {"known_error": "Only two deep acceptors' levels were checked, which were 0.06 and 0.13 eV deeper than measured."}}, "run_times": {"this_property": ["Our DFT code, r²SCAN single point (4 atoms, 243 k-points): 4 s on 4 vCPUs (AMD EPYC).", "Our DFT code, HSE06 single point with band energies (4 atoms, 147 k-points, bands at 4 k-points): 41 s on 16 vCPUs (AMD EPYC).", "Our DFT code, r²SCAN single point with band energies (4 atoms, 512 k-points, bands at 4 k-points): 4 s on 4 vCPUs (AMD EPYC).", "Our DFT code, r²SCAN DFPT Γ-point phonons, permittivity and Born charges with their ground state (4 atoms, 243 k-points, further k-points of its own for the field's response): 11 s on 4 vCPUs (AMD EPYC).", "pydefect, finite-size charge corrections, 22 runs: 2 to 8 s each on 4 vCPUs, summing to 98 s.", "Its runs, timed or not, include those on the perfect crystal, and the semilocal search for the defect's structures."]}}